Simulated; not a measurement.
{"formula": "W8Mo", "space_group": "I4/mmm", "property": "optical response and colour of a metal", "method": {"name": "r²SCAN", "program": "dft", "known_error": "In our tests on 21 metals, its reflectance near 633 nm missed the measured one by 4 percentage points in the median, but by 19 to 28 in copper, TiN and AuAl₂, and in an earlier test by 38 in VN."}, "notes": ["The spectrum is that of independent particles, without local fields or spin–orbit coupling. The free electrons' damping isn't calculated, but taken as 0.1 eV. The transitions between bands are smeared by 0.1 eV, and their lifetimes, which would smooth peaks and dips, are left out.", "A reflectance is a flat surface's at normal incidence, and the colour is that of its mirror reflection in daylight. They and ε are means over polarisations. The film is free-standing and has that mean ε, and the sunlight is AM1.5G. The sphere is far smaller than the wavelength, and a value for a range is a mean over photon energy.", "The lowest plasmon is taken as the first energy at which ε₁ rises through zero with an ε₂ under 2, or under 5 if that zero is sharp. The strongest peak of energy loss can lie far higher. Over 8 eV ε₁ often grazes zero, so the plasmon can be many eV wide, and another zero could have counted. Its energy hasn't been tested against measurement."], "structure": {"cell": {"a": 9.503, "c": 3.167}, "sites": [["W", "8h", 0.3334, 0.3334, 0], ["W", "8i", 0.3333, 0, 0], ["Mo", "2a", 0, 0, 0]], "relaxed_in": "r²SCAN", "starting_structure": "a calculated one from the Alexandria database"}, "values": {"unscreened_plasma_energy_of_free_electrons_eV": 7.31, "polarisation_of_plasmon_and_onset": "none, as they are those of the mean ε", "lowest_plasmon_eV": 10.35, "interband_onset_eV": null, "reflectance_percent": {"450 nm": 52, "550 nm": 56, "633 nm": 55, "650 nm": 55}, "permittivity_at_633_nm": {"ε1": 6.2, "ε2": 26}, "interband_ε2": {"0.5 eV": 18, "0.75 eV": 26, "1 eV": 20, "1.25 eV": 17, "1.5 eV": 19, "2 eV": 26, "3 eV": 21, "5 eV": 21}, "colour_CIELAB": {"L*": 79, "a*": -1, "b*": 3, "C*": 3}, "sunlight_absorbed_by_an_opaque_piece_percent": 38, "daylight_through_a_10_nm_film_percent": 17, "width_of_hyperbolic_range_eV": 0.0, "absorption_of_a_small_sphere_in_water_um2_per_um3": {"400 to 700 nm": 10, "700 to 1350 nm": 5.5}, "mean_interband_ε2_from_800_to_2500_nm": 21}, "ground_state": {"method": "r²SCAN", "program": "dft", "energy_above_hull_meV_per_atom": 8, "magnetic_order": "none"}, "notes_on_the_results": {"notes": ["The free electrons' plasma energy is 7.31 eV (7.3 across c and 7.4 along c). The mean ε₁ first rises through zero at 1.47 eV, but with an ε₂ of 20 that is too damped to count as a plasmon. The lowest zero that is sharp, or has little loss, is the plasmon at 10.35 eV.", "Up to 8 eV, the mean ε₂ of the transitions between bands has local peaks of 27 at 0.7 eV, 26 at 2.1 eV and 28 at 5.5 eV. It is already over 1 at 0.3 eV, the lowest energy that is looked at, so no onset is given. A clear window, in which it stays under 1 just above the plasmon, is looked for only where the plasmon lies under 5 eV.", "The absorption of a small sphere of it in water has no strong, clear peak between 0.5 and 5 eV, but rises to 23 μm² per μm³ by 5 eV. The sphere's plasmon needs ε₁ near −3.5 and a small ε₂."]}, "run_times": {"this_property": ["r²SCAN single point with independent-particle optics (9 atoms, 648 k-points, 89 empty bands): 20 min on 4 vCPUs (AMD EPYC)."]}}